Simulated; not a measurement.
{"formula": "Ba2FeS3", "space_group": "Pnma", "property": "lattice thermal conductivity", "of": {"temperature_K": 300}, "method": {"name": "the phonons' Boltzmann equation with three-phonon, four-phonon and isotope scattering but none by spins, and wave-like tunnelling between branches, on forces from r²SCAN+rVV10", "program": "The DFT code, phono3py 4.13 and FourPhonon 1.3, with our own scripts for the force constants", "known_error": "In our test of r²SCAN near 300 K on 44 crystals that are bonded in three dimensions, it lay typically 13% above single crystals' measured values and 50% above polycrystals', and one in ten was off by a factor of 2. None of those was a metal or a magnet, or held hydrogen."}, "notes": ["The crystal is taken as perfectly ordered, and any mixing of its elements on one kind of site, as in a solid solution, would usually lower the conductivity, and greatly if their masses differ widely.", "The conductivity is a mean over directions, for the perfect lattice as it is at 0 K, whether or not that survives to this temperature.", "The force constants were fitted to the forces in 30 randomly displaced supercells, with Born charges found by perturbation theory with PBEsol+U, on the crystal as relaxed in that, with a U of 3.5 eV on Fe.", "The strongest bonds set the cubic forces' share, which says little of a loosely held atom.", "The carriers' medians are weighted by the heat that each mode carries, and that of the free path needn't be the product of the other two. These medians follow whichever modes still carry the heat, so more scattering can raise them.", "Branches are counted from the lowest at each wavevector.", "The phonons' mesh has 275 wavevectors, and a listed mode's share of the heat is that of all its equivalent wavevectors together. The modes nearest Γ also stand for the longer waves that the mesh misses, so their shares, and those of the lowest frequencies, depend on the mesh.", "Tunnelling between branches is in the conductivity, and is left out of the shares of the heat and of the medians.", "An element's sites are numbered in the order in which the structure lists them.", "The heat capacity and the diffusivity too are the vibrations' alone.", "Wavevectors q are in the reciprocal axes of the conventional cell.", "The remaining notes are on the crystal's structure and ground state.", "r²SCAN's large moments can open a gap in a chalcogenide or pnictide of Fe, Co or Ni that is really a metal, as FeSe is, though a real gap may also be over twice as wide.", "r²SCAN+rVV10 can choose the wrong magnetic order, or give one to a crystal that really has none.", "r²SCAN puts the magnetic metals Cr, Fe and Co too low in energy beside many of their compounds, so this crystal's energy above the hull may be too high."], "values": {"conductivity_W_per_m_K": 2.6, "conductivity_by_axis_W_per_m_K": {"a": 2.4, "b": 3.2, "c": 2.3}, "isotopically_pure_conductivity_W_per_m_K": 2.6, "conductivity_in_100_nm_grains_W_per_m_K": 1.8, "conductivity_by_axis_within_one_100_nm_grain_W_per_m_K": {"a": 1.6, "b": 2.4, "c": 1.4}, "frequency_below_which_heat_is_carried_in_100_nm_grains_cm-1": {"50%": 52, "90%": 111}, "percent_of_heat_by_the_lowest_three_branches_in_100_nm_grains": 49, "lattice_thermal_diffusivity_mm2_per_s": 1.8, "isochoric_heat_capacity_MJ_per_m3_K": 1.48, "heat_carriers": {"median_free_path_nm": 34, "median_speed_km_per_s": 2.2, "median_lifetime_ps": 14, "percent_of_heat_capacity_that_carries_half_the_heat": 0.91}, "frequency_below_which_heat_is_carried_cm-1": {"50%": 40, "90%": 92}, "percent_of_heat_by_frequency_cm-1": {"0 to 40": 50, "40 to 60": 22, "60 to 80": 15, "80 to 100": 5, "100 to 120": 3, "120 to 140": 3, "over 140": 3}, "percent_of_heat_by_branch": {"1": 19, "2": 19, "3": 24, "4": 5, "5": 5, "6": 3, "7 to 72": 25}, "modes_that_carry_the_most_heat": [{"branch": 3, "at": "q = (0, 0, 1/5)", "equivalent_wavevectors": 2, "frequency_cm-1": 23, "speed_km_per_s": 4.3, "lifetime_ps": 97, "percent_of_heat": 5.5}, {"branch": 3, "at": "q = (1/5, 0, 1/5)", "equivalent_wavevectors": 4, "frequency_cm-1": 35, "speed_km_per_s": 4.3, "lifetime_ps": 30, "percent_of_heat": 3.1}, {"branch": 3, "at": "q = (1/5, 0, 0)", "equivalent_wavevectors": 2, "frequency_cm-1": 25, "speed_km_per_s": 4.4, "lifetime_ps": 49, "percent_of_heat": 3.0}, {"branch": 3, "at": "q = (1/5, 1/11, 0)", "equivalent_wavevectors": 4, "frequency_cm-1": 38, "speed_km_per_s": 4.1, "lifetime_ps": 23, "percent_of_heat": 2.5}, {"branch": 3, "at": "q = (1/5, 1/11, 1/5)", "equivalent_wavevectors": 8, "frequency_cm-1": 45, "speed_km_per_s": 3.9, "lifetime_ps": 14, "percent_of_heat": 2.3}, {"branch": 1, "at": "q = (0, 1/11, 1/5)", "equivalent_wavevectors": 4, "frequency_cm-1": 20, "speed_km_per_s": 2.1, "lifetime_ps": 74, "percent_of_heat": 2.3}, {"branch": 3, "at": "q = (0, 1/11, 0)", "equivalent_wavevectors": 2, "frequency_cm-1": 30, "speed_km_per_s": 4.1, "lifetime_ps": 30, "percent_of_heat": 2.2}, {"branch": 1, "at": "q = (1/5, 1/11, 1/5)", "equivalent_wavevectors": 8, "frequency_cm-1": 24, "speed_km_per_s": 2.2, "lifetime_ps": 34, "percent_of_heat": 1.9}], "heat_capacity_weighted_anharmonic_linewidth_percent_of_frequency": 1.7, "cubic_forces_at_classical_thermal_displacements_percent_of_harmonic": 20, "four_phonon_percent_of_heat_carrying_phonons_scattering": 5, "tunnelling_percent_of_conductivity": 5}, "structure": {"cell": {"a": 12.132, "b": 4.218, "c": 12.316}, "sites": [["Ba", "4c", 0.0109, 0.25, 0.1735], ["Ba", "4c", 0.1737, 0.25, 0.5232], ["Fe", "4c", 0.2562, 0.25, 0.8032], ["S", "4c", 0.1357, 0.25, 0.9474], ["S", "4c", 0.2723, 0.25, 0.2171], ["S", "4c", 0.4394, 0.25, 0.8598]], "relaxed_in": "r²SCAN+rVV10", "starting_structure": "a calculated one from the Open Quantum Materials Database"}, "ground_state": {"method": "r²SCAN+rVV10", "program": "dft", "energy_above_hull_meV_per_atom": 10, "magnetic_order": "antiferromagnetic"}, "notes_on_the_results": {"notes": ["The forces are those of the antiferromagnetic state that was calculated, at 0 K. Its spins then have less symmetry than the crystal, so the fit averages the force constants over their domains, and misses the harmonic forces by 0.2%. Heat that the spins carry is left out, and so is their scattering of phonons. That scattering would lower the lattice's part, above all where the spins are disordered. In our test at 300 K, MnF₂, MnO and MnTe, and NiO and Fe₂O₃ with a U, came out at 0.7 to 1.4 times their measured conductivities, but Cr₂O₃ at 3.4 times.", "The conductivity would be 5% higher without four-phonon scattering, and 1% lower in the relaxation-time approximation.", "Our own correction for the longest sound waves, which phono3py's mesh samples poorly, gives 13% of the conductivity.", "The grains' walls are taken to scatter every phonon. The conductivity in grains includes 0.14 W/(m K) of tunnelling, which was calculated again with the walls' scattering added to the modes' widths. The values by axis within one grain include tunnelling.", "Tunnelling isn't calculated again for the mean values without four-phonon scattering and with one isotope of each element, but is held at 0.14 W/(m K).", "By the fitted force constants, the lowest optical mode at Γ is 48 cm⁻¹, moving the atoms mostly along b, with 67% of its kinetic energy on Ba (57% on Ba1), 21% on S and 13% on Fe; and the lowest mode of the waves that double the cell, at q = (0, 0, 1/2), is 31 cm⁻¹, moving the atoms mostly along b, with 66% of its kinetic energy on Ba (38% on Ba1 and 28% on Ba2), 21% on S and 13% on Fe. Under 40 cm⁻¹ the fit can be off by tens of cm⁻¹, and can hide a weak instability. A mode can be low because its atoms are heavy, so these shares needn't show which atom is held most loosely.", "A separate calculation of its harmonic spectrum, by frozen waves, found no imaginary mode at its own wavevectors."]}, "run_times": {"this_property": ["Drawing of randomly displaced supercells: 4 s on 4 vCPUs (AMD EPYC).", "r²SCAN+rVV10 single point, 32 runs (spin-polarised): from 53 s (192 atoms, 1 k-point) to 9.3 min (240 atoms, 2 k-points) on 16 vCPUs, summing to 2.2 h.", "r²SCAN+rVV10 single point, 2 runs (240 atoms, 2×2×2 k-mesh, spin-polarised): 12 to 20 min each on 32 vCPUs (Intel Xeon).", "PBEsol+U single point, 3 runs (48 atoms, spin-polarised): from 15 s (12 k-points) to 37 s (45 k-points) on 16 vCPUs (AMD EPYC), summing to 76 s.", "PBEsol+U search for the lowest filling of the orbitals (48 atoms, 2 k-points, spin-polarised, light settings): 80 s on 16 vCPUs (AMD EPYC).", "PBEsol+U relaxation (48 atoms, 12 k-points, spin-polarised, 5 steps): 29 s on 16 vCPUs (AMD EPYC).", "PBEsol+U single point with band energies, 3 runs (48 atoms, 45 k-points, spin-polarised): from 42 s (bands at 10 k-points) to 4.8 min (bands at 58 k-points) on 16 vCPUs, summing to 6.4 min.", "PBEsol+U DFPT permittivity and Born charges with their ground state (48 atoms, 16 k-points, 128-point k-mesh for the field's response in a reduced basis, spin-polarised): 26 min on 32 vCPUs (Intel Xeon).", "phono3py and FourPhonon, phonon Boltzmann transport with three-phonon scattering and randomly sampled four-phonon processes, after a fit of force constants to given forces (24 atoms, 275 three-phonon q-points): 3.6 min on 16 vCPUs (AMD EPYC).", "Together these used 69 vCPU-hours."]}}